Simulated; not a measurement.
{"formula": "Sr3RuO6", "space_group": "R-3", "property": "plasma frequency and Fermi velocity", "method": {"name": "r²SCAN", "program": "The DFT code and BoltzTraP2 26.3.1", "known_error": "In our tests on 28 metals, its plasma frequencies missed the measured ones by 13% in the median and were mostly too high, most of all in the magnets Fe and FeSn, at 1.7 and 2.6 times the measured."}, "notes": ["BoltzTraP2 interpolated the bands from 926 irreducible k-points. The sums over the Fermi surface are at 300 K, without spin–orbit coupling. The plasma frequency is Drude's, unscreened. All electrons are taken to have one mean free path λ, which isn't calculated. Correlations that make electrons heavier are left out.", "These are the figures of the magnetic order that is given, and can change much with that order.", "The remaining notes are on the crystal's structure and ground state.", "Without a U, r²SCAN can turn an insulating oxide or halide with moments into a metal.", "r²SCAN can give a metal moments that are too large, or that the real one lacks, and can choose the wrong order."], "caution": "The crystal's structure or ground state is in some doubt; see the notes after the results.", "structure": {"cell": {"a": 9.814, "c": 11.336}, "sites": [["Sr", "18f", 0.0414, 0.2696, 0.2021], ["Ru", "3a", 0, 0, 0], ["Ru", "3b", 0, 0, 0.5], ["O", "18f", 0.0256, 0.1755, 0.4061], ["O", "18f", 0.0266, 0.1728, 0.9018]], "relaxed_in": "r²SCAN", "starting_structure": "a calculated one from the Alexandria database"}, "values": {"plasma_frequency_eV": 0.75, "rms_fermi_velocity_1e5_m_per_s": 0.8, "resistivity_times_mean_free_path_1e-16_ohm_m2": 75.7, "lowest_plasma_frequency_eV": 0.49, "highest_plasma_frequency_eV": 0.85, "resistivity_times_mean_free_path_along_best_axis_1e-16_ohm_m2": 60.6, "resistivity_times_mean_free_path_along_worst_axis_1e-16_ohm_m2": 151, "spin_polarisation_of_current_percent": 100}, "ground_state": {"method": "r²SCAN", "program": "dft", "energy_above_hull_meV_per_atom": 49, "magnetic_order": "ferromagnetic"}, "notes_on_the_results": {"notes": ["The plasma frequency is 0.85 eV in the ab plane and 0.49 along c, with a root mean square of 0.75.", "The resistivity times λ is 60.6 × 10⁻¹⁶ Ω m² in the ab plane and 151 along c, with a harmonic mean of 75.7.", "The mean plasma frequency is 0.75 eV for the majority spin and 0.00 eV for the minority spin, which add in squares. In these sums the two spins have 0.52 and 0.00 states per eV and atom. With one relaxation time, the current's spin polarisation is 100%, in favour of the majority spin.", "The remaining notes are on the crystal's structure and ground state.", "The crystal lies 49 meV per atom above another structure of this formula, one built by analogy with a form of Sr₃WO₆, in space group P1.", "The Ru ions lie on a symmetry axis and, by a rough count from the net moment, may have their d level partly filled. Uniform strains that split it led to no clearly lower state, but no run started from a Jahn–Teller distortion that alternates from ion to ion. So r²SCAN could have missed a gap that needs such a distortion, or an order of the orbitals or charges.", "The ground state leaves out spin–orbit coupling, which is strong on Ru, and can change or remove the moments, and with them the order and any gap."]}, "run_times": {"this_property": ["r²SCAN single point with band energies, 8 runs (20 atoms, 8×8×8 k-mesh, spin-polarised): from 43 s (bands at 46 k-points) to 1.9 min (bands at 463 k-points) on 16 vCPUs (AMD EPYC), summing to 8.5 min.", "BoltzTraP2, band interpolation and Boltzmann transport, 4 runs (20 atoms, 6 bands): from 2 s (46 irreducible k-points) to 5 s (926 irreducible k-points) on 4 vCPUs (Intel Xeon), summing to 12 s.", "Together these used 2.3 vCPU-hours."]}}